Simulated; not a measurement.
{"formula": "K2Tc3Se6", "space_group": "C2/c", "property": "band gap", "method": {"name": "HSE06, without phonons or spin–orbit coupling, but for the values that name the coupling", "program": "dft", "known_error": "In our tests on 150 semiconductors to which it gave 1 to 4 eV, HSE06 missed the measured gap by 0.3 eV on average, and was up to about 1 eV too narrow in ionic ones."}, "notes": ["Coordinates of k are in the reciprocal axes of the conventional cell."], "values": {"band_gap_eV": 1.61, "gap_type": "direct", "valence_top_at": "zone-boundary point k = (1, 0, 0)", "conduction_bottom_at": "zone-boundary point k = (1, 0, 0)", "least_direct_gap_eV": 1.61, "band_gap_with_spin_orbit_eV": 1.58}, "structure": {"cell": {"a": 17.269, "b": 10.133, "c": 12.394, "beta": 91.58}, "sites": [["K", "4e", 0, 0.1065, 0.25], ["K", "4e", 0, 0.7189, 0.25], ["K", "8f", 0.1143, 0.2608, 0.018], ["Tc", "8f", 0.1601, 0.3438, 0.474], ["Tc", "8f", 0.2085, 0.179, 0.6244], ["Tc", "8f", 0.2096, 0.1102, 0.4189], ["Se", "8f", 0.0317, 0.4664, 0.4187], ["Se", "8f", 0.0837, 0.137, 0.5179], ["Se", "8f", 0.1476, 0.0864, 0.8038], ["Se", "8f", 0.163, 0.4083, 0.6683], ["Se", "8f", 0.1653, 0.2761, 0.2798], ["Se", "8f", 0.2433, 0.4589, 0.9318]], "relaxed_in": "r²SCAN", "starting_structure": "a calculated one from the Materials Project"}, "ground_state": {"method": "r²SCAN", "program": "dft", "energy_above_hull_meV_per_atom": 0, "band_gap_eV": 1.16, "magnetic_order": "none"}, "notes_on_the_results": {"notes": ["The gap with spin–orbit coupling is HSE06's, less the 0.03 eV that the coupling takes from the gap in r²SCAN on this structure."]}, "run_times": {"this_property": ["HSE06 single point with band energies (44 atoms, 6 k-points, bands at 4 k-points): 59 s on 32 vCPUs (Intel Xeon).", "r²SCAN+SOC single point with band energies (44 atoms, 16 k-points, with a search for the band edges over many further k-points): 2.0 min on 16 vCPUs (Intel Xeon).", "Together these used 64 vCPU-minutes.", "Of these, the runs added for a study of the band edges with spin–orbit coupling (methods run: r²SCAN+SOC) used 33 vCPU-minutes.", "A calculation may also rest on runs that weren't added for it."]}}